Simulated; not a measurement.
{"material": "amorphous SiO₂/largely crystalline HfO₂ with an oxide layer of 50% Mg and 50% Sc", "family": "dipole layers between amorphous silica and largely crystalline hafnia", "design": {"dopant": "Sc", "codopant": "Mg", "share": 50}, "added_cations_1e14_per_cm2": {"Mg": 3.63, "Sc": 3.63}, "method": "Learned potentials made this structure. NEP89 quenched the two films, and PET-MAD relaxed them, and then, with every mass set to 25 u, melted the middle of the stack at 5000 K, held it at 3200 K for 4.5 ps, cooled it to 1400 K in 9 ps and then to 100 K, and relaxed it. r²SCAN at 500 eV (PAW, Γ point, dipole correction) then relaxed it for up to 12 steps, towards 0.12 eV/Å. Atoms tagged 0 stayed where the potentials put them, and those tagged 2 moved as one body. The undoped stacks' and crystalline oxides' values were calculated beforehand in the DFT code, with the same PAW files. A threshold shift is the vacuum step of a blank, which is the same stack with a layer of HfO₂, less this stack's.", "check_against_measurements": "This method missed its check: for six elements, differences between mean shifts were 0.32 V off, where 0.25 was allowed and predicting no change gives 0.44. That supports a large change's direction, and not its size. The other quantities are unchecked. Measured with Sc alone, in other stacks: −0.05 V for a whole film of its oxide, with fixed charge taken out (Adachi et al., ECS Transactions 11(4), 157, 2007).", "limits": "There is no silicon channel, gate metal or fixed charge, and the layer was put at the interface by hand. The potentials have no explicit long-range electrostatics. PET-MAD's energies favour large dipoles more than r²SCAN's do, so it probably exaggerates differences between layers. The slab's free faces can set its gap. The melt's height is fixed by an assumed volume for each oxide, which the added thickness mostly repeats.", "note": "This is one small glass. Its step scatters from glass to glass by 0.6 to 1.2 V, depending on the layer, so only the mean of many is a prediction. A state's shares are as the DFT code divides it among the atoms, and another division would give other shares.", "zero_of_the_shifts": "The blank only adds HfO₂ to HfO₂, which should shift nothing, yet its vacuum step lies 0.26 ± 0.05 V from that of the stack with no layer, for an unknown cause. So the zero of these shifts is unsure by about that much, and those from the blank were mostly more negative than the measured ones.", "threshold_shift_of_all_cells_V": {"mean": -0.277, "standard_error": 0.072, "cells": 128, "mean_from_the_stack_with_no_layer": -0.012}, "r2SCAN": {"vacuum_step_hafnia_less_silica_eV": -1.271, "slab_gap_eV": 3.754, "highest_filled_state_shares": {"O": 0.94, "Si": 0.04, "Hf": 0.0, "Sc": 0.0, "Mg": 0.02}, "lowest_empty_state_shares": {"O": 0.26, "Si": 0.01, "Hf": 0.09, "Sc": 0.64, "Mg": 0.0}, "threshold_shift_V": 0.724, "largest_force_left_eV_per_angstrom": 0.118, "dopants": {"Mg": {"effective_coordination_number": 4.0, "oxygen_bond_angstrom": 2.054, "share_of_its_oxygens_on_Si": 0.57, "share_of_its_oxygens_on_Hf": 0.64}, "Sc": {"effective_coordination_number": 4.89, "oxygen_bond_angstrom": 2.097, "share_of_its_oxygens_on_Si": 0.38, "share_of_its_oxygens_on_Hf": 0.75}}, "Si_O_Si_bridges": 41, "oxygens_on_one_Si": 14, "O_O_bonds": 0}, "structure_from_the_learned_potentials": {"cell_angstrom": [10.5, 10.5, 28.0], "elements": "O O Si Si O O O O O Si O O O Si Si Si O O Si O Si O O Si O Si O Si O O O O O O O Si Si O Si O Si Si Si O O O Si Si O Si O O O O Si O O Si O O O O O O Si O O O O O Si O Hf O O O O Hf Hf Hf O O O O O Hf O Hf O Hf O O O O Hf Hf O O Hf O O O Hf Hf Hf O O O O Hf O O Hf O O Hf Hf O O O O O O O O Hf O Hf O O O O Hf O O O Hf Hf O Hf O O Hf O O O Sc O O Mg Mg Sc Sc Sc Mg O Mg O O O O O", "tags": "010111000101001111101011001110110110000000100001010000011011101101010011221212221111212121112222121211121222112221121122122111121112122122211212111111111111111111", "positions_angstrom": [[4.548, 9.423, 6.048], [9.867, 3.454, 9.113], [1.286, 8.733, 8.657], [0.569, 2.435, 9.594], [0.687, 9.726, 14.308], [3.598, 0.692, 10.301], [8.358, 1.677, 8.218], [8.595, 7.397, 7.512], [8.01, 4.345, 7.324], [4.009, 6.817, 9.951], [7.079, 8.586, 5.559], [9.439, 9.531, 12.216], [4.397, 6.359, 8.435], [4.321, 5.8, 6.939], [2.93, 9.783, 10.712], [3.307, 2.007, 14.318], [8.794, 8.416, 9.966], [5.276, 6.492, 10.927], [9.332, 5.444, 11.138], [0.946, 1.65, 8.2], [9.348, 7.282, 8.928], [2.76, 8.645, 7.97], [5.956, 1.262, 9.446], [2.453, 4.786, 13.966], [8.089, 6.135, 5.332], [7.242, 4.876, 5.979], [4.397, 1.678, 13.176], [4.454, 1.953, 9.582], [2.679, 5.961, 10.334], [6.336, 0.711, 5.076], [3.742, 8.402, 10.352], [2.604, 4.422, 12.403], [6.229, 2.314, 7.116], [7.106, 8.053, 12.091], [2.976, 6.28, 14.289], [0.662, 1.818, 6.59], [0.393, 9.435, 5.982], [3.767, 2.085, 8.05], [6.037, 2.273, 5.518], [2.039, 2.406, 6.014], [8.977, 3.139, 7.787], [6.831, 1.205, 8.116], [8.652, 8.256, 11.599], [0.237, 0.528, 5.684], [6.647, 10.227, 7.495], [4.456, 2.57, 5.377], [3.451, 2.866, 6.633], [5.99, 1.756, 13.465], [1.895, 8.942, 5.541], [1.916, 4.673, 10.962], [9.952, 2.892, 6.505], [6.951, 3.549, 5.007], [3.434, 4.455, 6.915], [9.718, 8.455, 5.389], [8.378, 7.651, 5.924], [4.701, 3.303, 10.395], [1.859, 3.348, 10.02], [3.227, 8.516, 6.396], [1.79, 1.761, 13.761], [0.362, 4.956, 11.306], [9.329, 6.827, 12.029], [3.613, 6.975, 6.068], [6.118, 7.288, 15.456], [5.946, 5.661, 13.153], [6.135, 9.835, 5.998], [8.97, 5.878, 9.612], [0.512, 7.299, 8.834], [8.275, 4.312, 11.573], [0.296, 9.447, 7.596], [5.799, 5.492, 6.372], [5.789, 7.107, 12.394], [1.46, 9.62, 9.975], [1.527, 0.126, 21.464], [5.362, 8.881, 20.984], [7.377, 1.843, 17.117], [0.159, 0.13, 22.936], [8.86, 10.496, 15.872], [9.364, 1.876, 22.564], [1.526, 7.127, 21.462], [9.364, 8.875, 22.566], [6.622, 3.442, 19.238], [3.471, 8.394, 17.974], [4.22, 0.405, 18.292], [9.272, 3.526, 15.834], [5.407, 7.13, 22.943], [7.349, 7.116, 17.082], [8.219, 0.126, 22.992], [2.688, 7.069, 16.513], [2.639, 1.876, 21.18], [0.241, 5.2, 18.891], [4.076, 5.801, 16.604], [1.038, 9.136, 17.081], [0.16, 7.129, 22.937], [8.219, 3.627, 22.991], [4.111, 8.875, 22.568], [6.776, 7.127, 21.469], [1.466, 3.607, 19.341], [0.112, 5.382, 20.979], [10.095, 8.82, 15.656], [7.887, 1.877, 21.18], [9.076, 5.677, 17.704], [8.971, 8.553, 17.738], [7.822, 3.754, 17.739], [1.526, 3.627, 21.463], [5.19, 9.0, 18.824], [8.218, 7.126, 22.993], [5.407, 0.128, 22.941], [7.888, 5.378, 21.18], [6.348, 9.222, 17.033], [2.766, 10.424, 17.039], [7.89, 8.876, 21.18], [5.408, 3.628, 22.943], [4.111, 5.376, 22.569], [0.928, 4.455, 14.533], [1.5, 0.082, 19.267], [4.112, 1.875, 22.57], [7.908, 10.455, 17.712], [9.554, 3.383, 18.71], [0.112, 8.881, 20.98], [5.361, 5.381, 20.985], [0.904, 7.15, 19.297], [0.159, 3.628, 22.935], [2.966, 3.627, 22.991], [6.49, 7.417, 18.952], [6.815, 5.152, 16.673], [0.441, 1.882, 18.817], [3.425, 3.642, 14.691], [6.776, 0.126, 21.469], [6.599, 0.07, 19.323], [6.387, 2.917, 14.577], [9.498, 0.355, 18.855], [2.967, 0.126, 22.991], [10.149, 5.6, 15.801], [0.112, 1.881, 20.978], [2.64, 8.877, 21.176], [0.854, 7.194, 15.334], [9.363, 5.376, 22.565], [6.775, 3.627, 21.469], [5.36, 1.882, 20.985], [0.459, 0.277, 12.667], [1.188, 5.508, 17.144], [2.966, 7.126, 22.99], [0.13, 9.018, 18.904], [2.639, 5.377, 21.178], [2.375, 9.776, 12.26], [4.81, 8.168, 13.177], [8.01, 1.754, 15.121], [1.153, 1.566, 16.92], [0.014, 1.644, 10.939], [8.777, 2.432, 11.874], [5.494, 1.787, 19.03], [5.414, 5.336, 15.195], [5.477, 9.094, 14.952], [0.428, 2.488, 15.135], [6.152, 4.069, 11.545], [9.634, 1.695, 13.662], [2.831, 8.337, 13.637], [8.841, 7.16, 15.507], [3.571, 1.105, 15.625], [6.84, 2.147, 12.158], [6.501, 0.388, 14.252], [3.426, 8.889, 15.494]]}, "structure_after_r2SCAN": {"cell_angstrom": [10.5, 10.5, 28.0], "elements": "O O Si Si O O O O O Si O O O Si Si Si O O Si O Si O O Si O Si O Si O O O O O O O Si Si O Si O Si Si Si O O O Si Si O Si O O O O Si O O Si O O O O O O Si O O O O O Si O Hf O O O O Hf Hf Hf O O O O O Hf O Hf O Hf O O O O Hf Hf O O Hf O O O Hf Hf Hf O O O O Hf O O Hf O O Hf Hf O O O O O O O O Hf O Hf O O O O Hf O O O Hf Hf O Hf O O Hf O O O Sc O O Mg Mg Sc Sc Sc Mg O Mg O O O O O", "tags": "010111000101001111101011001110110110000000100001010000011011101101010011221212221111212121112222121211121222112221121122122111121112122122211212111111111111111111", "positions_angstrom": [[4.548, 9.423, 6.048], [9.872, 3.453, 9.112], [1.286, 8.733, 8.657], [0.62, 2.474, 9.559], [0.89, 9.642, 14.183], [3.592, 0.71, 10.267], [8.358, 1.677, 8.218], [8.595, 7.397, 7.512], [8.01, 4.345, 7.324], [4.087, 6.835, 9.94], [7.079, 8.586, 5.559], [9.516, 9.482, 12.213], [4.397, 6.359, 8.435], [4.321, 5.8, 6.939], [3.018, 9.764, 10.667], [3.466, 1.866, 14.151], [8.812, 8.405, 9.966], [5.39, 6.489, 10.837], [9.428, 5.423, 11.12], [0.946, 1.65, 8.2], [9.352, 7.271, 8.926], [2.76, 8.645, 7.97], [5.953, 1.236, 9.437], [2.62, 4.646, 13.837], [8.089, 6.135, 5.332], [7.242, 4.876, 5.979], [4.554, 1.575, 12.997], [4.47, 1.958, 9.568], [2.741, 6.029, 10.376], [6.336, 0.711, 5.076], [3.866, 8.43, 10.275], [2.737, 4.293, 12.276], [6.229, 2.314, 7.116], [7.214, 7.954, 12.127], [3.145, 6.126, 14.188], [0.662, 1.818, 6.59], [0.393, 9.435, 5.982], [3.767, 2.085, 8.05], [6.037, 2.273, 5.518], [2.039, 2.406, 6.014], [8.977, 3.139, 7.787], [6.831, 1.205, 8.116], [8.734, 8.213, 11.596], [0.237, 0.528, 5.684], [6.647, 10.227, 7.495], [4.456, 2.57, 5.377], [3.451, 2.866, 6.633], [6.135, 1.632, 13.337], [1.895, 8.942, 5.541], [2.011, 4.675, 10.891], [9.952, 2.892, 6.505], [6.951, 3.549, 5.007], [3.434, 4.455, 6.915], [9.718, 8.455, 5.389], [8.378, 7.651, 5.924], [4.769, 3.302, 10.37], [1.921, 3.411, 9.874], [3.227, 8.516, 6.396], [1.947, 1.654, 13.594], [0.463, 4.94, 11.262], [9.475, 6.811, 11.997], [3.613, 6.975, 6.068], [6.295, 7.105, 15.273], [6.038, 5.508, 13.014], [6.135, 9.835, 5.998], [8.988, 5.865, 9.616], [0.512, 7.299, 8.834], [8.407, 4.28, 11.596], [0.296, 9.447, 7.596], [5.799, 5.492, 6.372], [5.894, 6.99, 12.329], [1.502, 9.59, 9.996], [1.818, -0.046, 21.236], [5.653, 8.708, 20.757], [7.603, 1.68, 16.945], [0.45, -0.042, 22.709], [9.032, 10.34, 15.659], [9.655, 1.704, 22.336], [1.817, 6.954, 21.235], [9.655, 8.703, 22.339], [6.904, 3.276, 19.042], [3.699, 8.203, 17.842], [4.49, 0.22, 18.071], [9.446, 3.38, 15.672], [5.698, 6.957, 22.715], [7.562, 6.954, 16.876], [8.51, -0.046, 22.765], [2.892, 6.872, 16.413], [2.93, 1.704, 20.953], [0.501, 5.024, 18.672], [4.287, 5.618, 16.478], [1.254, 9.0, 16.882], [0.451, 6.957, 22.71], [8.51, 3.455, 22.763], [4.402, 8.703, 22.34], [7.067, 6.954, 21.241], [1.731, 3.439, 19.116], [0.403, 5.21, 20.752], [10.289, 8.678, 15.475], [8.178, 1.705, 20.953], [9.319, 5.53, 17.507], [9.213, 8.395, 17.53], [8.08, 3.605, 17.537], [1.818, 3.454, 21.236], [5.433, 8.826, 18.626], [8.509, 6.954, 22.766], [5.698, -0.044, 22.714], [8.179, 5.205, 20.952], [6.583, 9.037, 16.842], [2.979, 10.259, 16.869], [8.181, 8.704, 20.953], [5.699, 3.456, 22.715], [4.402, 5.204, 22.341], [1.086, 4.315, 14.362], [1.764, -0.08, 19.04], [4.403, 1.703, 22.342], [8.148, 10.286, 17.518], [9.812, 3.226, 18.504], [0.403, 8.709, 20.753], [5.652, 5.209, 20.758], [1.184, 6.981, 19.05], [0.45, 3.456, 22.708], [3.257, 3.455, 22.763], [6.754, 7.25, 18.762], [7.031, 4.994, 16.507], [0.683, 1.722, 18.614], [3.576, 3.491, 14.554], [7.067, -0.047, 21.242], [6.858, -0.098, 19.114], [6.515, 2.791, 14.46], [9.749, 0.191, 18.638], [3.258, -0.046, 22.764], [10.341, 5.471, 15.602], [0.403, 1.709, 20.751], [2.931, 8.705, 20.949], [1.053, 7.07, 15.179], [9.654, 5.204, 22.338], [7.066, 3.455, 21.241], [5.651, 1.71, 20.757], [0.611, 0.185, 12.55], [1.416, 5.311, 16.918], [3.257, 6.954, 22.763], [0.375, 8.853, 18.689], [2.93, 5.205, 20.951], [2.527, 9.693, 12.219], [4.885, 8.021, 13.09], [8.173, 1.591, 14.954], [1.358, 1.413, 16.717], [0.141, 1.655, 10.899], [8.936, 2.398, 11.819], [5.769, 1.62, 18.796], [5.601, 5.133, 15.066], [5.638, 8.924, 14.812], [0.602, 2.356, 14.991], [6.278, 3.973, 11.518], [9.8, 1.588, 13.551], [2.914, 8.203, 13.578], [9.029, 7.018, 15.296], [3.753, 0.937, 15.429], [7.014, 2.046, 12.057], [6.629, 0.258, 14.111], [3.617, 8.728, 15.393]]}, "run_times": ["melt and quench of 2 cells with the learned potential PET-MAD, 64 runs (162 atoms): 2,001 to 4,975 s each on 4 vCPUs (AMD EPYC, Intel Xeon).", "r²SCAN relaxation, 128 runs (162 atoms): 108 to 693 s each on 16 vCPUs (AMD EPYC, Intel Xeon).", "HSE06 single point, 4 runs (162 atoms): 415 to 692 s each on 16 vCPUs (AMD EPYC)."]}